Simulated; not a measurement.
{"formula": "AlCrCl6", "space_group": "C2", "property": "effective masses", "method": {"name": "r²SCAN+U+rVV10 without spin–orbit coupling or phonons, as the bare bands' conductivity masses, averaged over each edge's carriers at 300 K", "program": "The DFT code and BoltzTraP2 26.3.1"}, "notes": ["The layers lie in the ab plane.", "A carrier's mass is the harmonic mean over directions.", "The distance to the next band is the least at one k-point, among the states within 0.1 eV of the edge.", "A density-of-states mass is that of one band with both spins which would hold as many carriers.", "The moments are held in their order, which a real crystal may have lost at 300 K. Another order, even of nearly the same energy, can halve or double a heavy mass.", "These masses can depend strongly on the U, and with the same U two codes differed by a quarter in one of our tests. Real carriers in such a crystal may hop as small polarons, which are left out.", "Coordinates of k are in the reciprocal axes of the conventional cell.", "The remaining notes are on the crystal's structure and ground state.", "In our tests on five chlorides and bromides, the gap in r²SCAN with a U was up to 1.5 eV too narrow.", "r²SCAN+U+rVV10 can choose the wrong magnetic order, or give one to a crystal that really has none."], "caution": "Some of these results are doubtful; see the notes after them.", "structure": {"cell": {"a": 5.953, "b": 10.305, "c": 6.102, "beta": 108.46}, "sites": [["Al", "2a", 0, 0, 0], ["Cr", "2a", 0, 0.3331, 0], ["Cl", "4c", 0.2183, 0.1646, 0.2312], ["Cl", "4c", 0.2456, 0.99, 0.7713], ["Cl", "4c", 0.251, 0.345, 0.771]], "relaxed_in": "r²SCAN+U+rVV10 (U = 1 eV on Cr)", "starting_structure": "a calculated one from the Open Quantum Materials Database"}, "values": {"electron_mass_mₑ": 7.6, "electron_masses_by_direction_mₑ": {"at 6° from [101]": 3.9, "along b": 9.4, "at 7° from [10−1]": 30}, "electron_mass_within_layers_mₑ": 10, "electron_density_of_states_mass_mₑ": 8.7, "effective_density_of_conduction_states_at_300_K_per_cm3": 6.4e+20, "conduction_bottom_at": "zone-boundary point k = (0, 1, 0.5)", "distance_to_the_next_conduction_band_of_its_spin_eV": 0.02, "distance_to_the_conduction_bottom_of_the_other_spin_eV": 1.09, "hole_mass_mₑ": 4.0, "hole_masses_by_direction_mₑ": {"along b": 3.1, "at 16° from the normal to the ab plane": 3.3, "at 16° from a": 8.8}, "hole_mass_within_layers_mₑ": 4.4, "hole_density_of_states_mass_mₑ": 3.8, "effective_density_of_valence_states_at_300_K_per_cm3": 1.9e+20, "valence_top_at": "near k = (0.21, 1, −0.09)", "distance_to_the_next_valence_band_of_its_spin_eV": 0.08, "distance_to_the_valence_top_of_the_other_spin_eV": 0.33}, "ground_state": {"method": "r²SCAN+U+rVV10", "program": "dft", "energy_above_hull_meV_per_atom": 0, "magnetic_order": "ferromagnetic", "kind_of_order_is_decided_in_this_method": false}, "notes_on_the_results": {"notes": ["HSE06 puts the valence top at zone-boundary point k = (0, 1, 0), so the holes' masses may differ from these.", "The remaining notes are on the crystal's structure and ground state.", "The magnetic order is undecided, since the lowest states are too close to rank with confidence.", "The gap depends on the order: in r²SCAN+U+rVV10 and on the same k-points, another state, with opposed spins and no net moment, has a gap that is 0.16 eV wider."], "on_the_method": {"known_error": "We have no test on magnets or on bands as narrow as its electrons' and holes', whose masses depend strongly on the functional and the U, and whose real carriers often hop as small polarons."}}, "run_times": {"this_property": ["r²SCAN+U+rVV10 single point with band energies, 6 runs (8 atoms, 240 k-points, spin-polarised): from 9 s (bands at 14 k-points) to 31 s (bands at 298 k-points) on 16 vCPUs (AMD EPYC), summing to 2.0 min.", "BoltzTraP2, band interpolation and Boltzmann transport (8 atoms, 6 bands, 358 irreducible k-points): 8 s on 4 vCPUs (Intel Xeon).", "Together these used 33 vCPU-minutes."]}}